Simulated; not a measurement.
{"material": "amorphous SiO₂/largely crystalline HfO₂ with an oxide layer of 75% W and 25% Na", "family": "dipole layers between amorphous silica and largely crystalline hafnia", "design": {"dopant": "W", "codopant": "Na", "share": 25}, "added_cations_1e14_per_cm2": {"Na": 1.81, "W": 5.44}, "method": "Learned potentials made this structure. NEP89 quenched the two films, and PET-MAD relaxed them, and then, with every mass set to 25 u, melted the middle of the stack at 5000 K, held it at 3200 K for 4.5 ps, cooled it to 1400 K in 9 ps and then to 100 K, and relaxed it. r²SCAN at 500 eV (PAW, Γ point, dipole correction) then relaxed it for up to 12 steps, towards 0.12 eV/Å. Atoms tagged 0 stayed where the potentials put them, and those tagged 2 moved as one body. The undoped stacks' and crystalline oxides' values were calculated beforehand in the DFT code, with the same PAW files. A threshold shift is the vacuum step of a blank, which is the same stack with a layer of HfO₂, less this stack's.", "check_against_measurements": "This method missed its check: for six elements, differences between mean shifts were 0.32 V off, where 0.25 was allowed and predicting no change gives 0.44. That supports a large change's direction, and not its size. The other quantities are unchecked. No measured shift was compared for Na. No measured shift was compared for W.", "limits": "There is no silicon channel, gate metal or fixed charge, and the layer was put at the interface by hand. The potentials have no explicit long-range electrostatics. PET-MAD's energies favour large dipoles more than r²SCAN's do, so it probably exaggerates differences between layers. The slab's free faces can set its gap. The melt's height is fixed by an assumed volume for each oxide, which the added thickness mostly repeats.", "note": "This is one small glass. Its step scatters from glass to glass by 0.6 to 1.2 V, depending on the layer, so only the mean of many is a prediction. A state's shares are as the DFT code divides it among the atoms, and another division would give other shares.", "zero_of_the_shifts": "The blank only adds HfO₂ to HfO₂, which should shift nothing, yet its vacuum step lies 0.26 ± 0.05 V from that of the stack with no layer, for an unknown cause. So the zero of these shifts is unsure by about that much, and those from the blank were mostly more negative than the measured ones.", "threshold_shift_of_all_cells_V": {"mean": -0.614, "standard_error": 0.08, "cells": 126, "mean_from_the_stack_with_no_layer": -0.355}, "r2SCAN": {"vacuum_step_hafnia_less_silica_eV": -0.517, "slab_gap_eV": 2.458, "highest_filled_state_shares": {"O": 0.95, "Si": 0.0, "Hf": 0.05, "W": 0.0, "Na": 0.0}, "lowest_empty_state_shares": {"O": 0.41, "Si": 0.0, "Hf": 0.02, "W": 0.56, "Na": 0.0}, "threshold_shift_V": -1.428, "largest_force_left_eV_per_angstrom": 0.033, "dopants": {"Na": {"effective_coordination_number": 5.17, "oxygen_bond_angstrom": 2.42, "share_of_its_oxygens_on_Si": 0.4, "share_of_its_oxygens_on_Hf": 0.5}, "W": {"effective_coordination_number": 4.33, "oxygen_bond_angstrom": 1.821, "share_of_its_oxygens_on_Si": 0.12, "share_of_its_oxygens_on_Hf": 0.6}}, "Si_O_Si_bridges": 46, "oxygens_on_one_Si": 4, "O_O_bonds": 0}, "structure_from_the_learned_potentials": {"cell_angstrom": [10.5, 10.5, 30.0], "elements": "O O O O O Si Si O Si Si Si Si O O O O O O Si O O O Si O Si Si O Si Si O O O O O O Si O O O O Si O O O O Si Si Si O O O Si Si Si O O O O O O O Si O O O Si O O Si Si O O Hf Hf O Hf Hf O Hf O O O O O Hf O O O O Hf O O Hf Hf Hf Hf Hf O Hf O O Hf Hf O O O O O O O O Hf O O Hf O Hf O O O O O Hf O O Hf O O O O O Hf O O O O Hf O Hf O O O Hf O O O O O O O W O W O O O O O W Na O W O O Na O W O O W O", "tags": "111000101010110100111100010011000101110011101011010100111101110001110000212121122211121111122121111122212111222222222221211111122122211121121222111111111111111111111111111", "positions_angstrom": [[7.521, 0.858, 9.811], [1.096, 7.982, 9.504], [7.921, 7.436, 12.305], [3.056, 2.138, 5.286], [9.836, 2.84, 7.579], [6.588, 8.017, 8.536], [9.189, 6.351, 12.31], [6.633, 6.939, 7.331], [2.693, 8.208, 9.275], [5.746, 5.693, 6.843], [7.194, 4.24, 12.706], [9.728, 3.36, 6.024], [9.52, 9.827, 10.45], [4.236, 2.311, 12.341], [7.892, 8.933, 8.381], [3.088, 0.55, 10.878], [4.562, 0.267, 6.453], [6.863, 2.815, 7.519], [6.482, 7.032, 11.62], [6.687, 4.152, 14.239], [7.023, 2.904, 11.782], [6.449, 7.402, 10.045], [1.737, 2.535, 6.12], [1.404, 1.349, 7.196], [3.181, 6.99, 6.699], [0.56, 6.482, 9.895], [0.522, 5.616, 8.528], [4.098, 9.515, 7.32], [9.866, 0.096, 11.858], [3.899, 9.916, 13.032], [2.936, 9.624, 8.472], [5.341, 8.984, 8.209], [10.031, 4.957, 6.15], [0.745, 0.964, 11.962], [1.696, 6.51, 6.298], [1.759, 1.524, 10.815], [3.461, 7.738, 10.64], [2.954, 7.139, 12.97], [3.284, 7.019, 8.334], [5.412, 4.876, 8.205], [4.278, 0.67, 12.021], [0.704, 1.556, 9.607], [8.73, 4.823, 12.587], [1.871, 3.975, 6.888], [2.388, 3.024, 10.763], [6.883, 3.196, 5.924], [3.026, 6.391, 11.51], [3.944, 3.394, 11.108], [3.531, 8.483, 6.197], [5.772, 1.837, 16.044], [0.426, 2.668, 5.164], [4.096, 8.321, 13.364], [5.512, 3.273, 8.319], [0.095, 1.511, 8.151], [9.701, 6.485, 10.764], [0.035, 3.165, 14.105], [1.601, 5.878, 10.98], [9.91, 6.971, 13.616], [6.562, 4.777, 5.794], [5.848, 0.473, 11.663], [8.558, 0.984, 12.192], [8.544, 10.214, 9.196], [9.449, 0.382, 8.054], [4.343, 6.039, 6.119], [8.344, 2.953, 5.316], [7.206, 1.336, 11.368], [5.033, 3.048, 9.897], [4.246, 8.012, 14.923], [0.892, 5.282, 6.99], [4.426, 1.811, 6.077], [4.299, 2.592, 7.5], [5.72, 2.302, 5.229], [7.497, 1.773, 24.406], [0.462, 3.726, 20.318], [2.244, 0.629, 24.826], [10.467, 9.042, 17.536], [3.996, 1.78, 24.406], [5.952, 9.412, 21.085], [7.673, 10.398, 19.951], [2.241, 5.883, 24.834], [0.493, 3.033, 22.827], [9.244, 8.322, 24.775], [0.343, 1.743, 16.554], [9.56, 9.392, 15.682], [4.008, 5.281, 20.724], [5.748, 0.629, 24.829], [6.087, 0.403, 18.69], [1.849, 3.805, 18.485], [0.942, 1.811, 19.861], [7.542, 3.66, 20.333], [3.858, 1.716, 18.142], [0.491, 5.558, 23.019], [3.991, 7.033, 24.403], [0.512, 10.346, 20.239], [9.244, 9.69, 23.297], [0.583, 7.09, 20.932], [7.279, 7.318, 20.792], [5.763, 4.302, 21.163], [9.224, 5.464, 18.218], [7.646, 5.178, 16.7], [9.241, 5.881, 24.836], [0.493, 1.776, 24.406], [5.745, 9.694, 23.3], [0.297, 5.669, 19.506], [5.743, 5.885, 24.833], [2.25, 9.683, 21.13], [8.266, 2.7, 15.799], [2.199, 4.391, 21.187], [7.496, 0.308, 23.008], [5.743, 3.071, 24.78], [9.245, 3.068, 24.789], [2.243, 9.696, 23.297], [2.24, 8.324, 24.769], [0.493, 8.284, 22.816], [7.494, 7.03, 24.406], [0.493, 0.311, 23.011], [9.243, 4.44, 23.314], [7.503, 3.03, 22.827], [5.74, 8.325, 24.775], [6.657, 3.273, 18.107], [3.994, 8.285, 22.817], [7.644, 1.746, 20.366], [1.821, 1.788, 17.932], [2.703, 6.928, 20.789], [9.305, 10.337, 18.702], [3.452, 8.127, 16.815], [9.326, 3.588, 18.867], [7.498, 8.28, 22.819], [3.993, 5.557, 23.02], [3.94, 10.113, 16.472], [3.997, 0.311, 23.013], [5.744, 4.445, 23.311], [2.246, 3.07, 24.781], [10.025, 9.459, 12.988], [9.253, 4.177, 21.277], [4.198, 4.777, 18.812], [0.492, 7.032, 24.403], [5.592, 7.132, 17.12], [4.008, 8.555, 20.628], [9.242, 0.624, 24.827], [9.26, 9.896, 21.199], [7.496, 5.557, 23.019], [2.241, 4.443, 23.31], [3.996, 3.033, 22.824], [7.486, 9.691, 13.879], [3.901, 5.0, 11.492], [4.943, 4.4, 16.325], [1.522, 8.258, 16.535], [5.276, 6.876, 20.783], [9.048, 7.478, 17.532], [7.12, 8.005, 17.11], [1.403, 10.384, 18.283], [6.679, 3.708, 16.399], [7.653, 5.68, 19.501], [10.324, 4.765, 16.432], [6.63, 9.622, 16.677], [5.413, 7.784, 12.557], [7.252, 8.384, 19.039], [10.026, 3.123, 15.726], [5.759, 6.241, 14.752], [2.754, 5.995, 16.628], [8.808, 8.682, 14.217], [7.663, 7.518, 15.349], [6.379, 5.44, 11.903], [1.146, 6.493, 14.93], [2.647, 3.046, 16.282], [5.102, 0.722, 17.259], [3.854, 8.558, 18.695], [0.455, 8.391, 19.483], [3.241, 4.429, 17.284], [9.161, 7.032, 21.248]]}, "structure_after_r2SCAN": {"cell_angstrom": [10.5, 10.5, 30.0], "elements": "O O O O O Si Si O Si Si Si Si O O O O O O Si O O O Si O Si Si O Si Si O O O O O O Si O O O O Si O O O O Si Si Si O O O Si Si Si O O O O O O O Si O O O Si O O Si Si O O Hf Hf O Hf Hf O Hf O O O O O Hf O O O O Hf O O Hf Hf Hf Hf Hf O Hf O O Hf Hf O O O O O O O O Hf O O Hf O Hf O O O O O Hf O O Hf O O O O O Hf O O O O Hf O Hf O O O Hf O O O O O O O W O W O O O O O W Na O W O O Na O W O O W O", "tags": "111000101010110100111100010011000101110011101011010100111101110001110000212121122211121111122121111122212111222222222221211111122122211121121222111111111111111111111111111", "positions_angstrom": [[7.546, 0.807, 9.8], [1.124, 7.986, 9.502], [8.039, 7.329, 12.296], [3.056, 2.138, 5.286], [9.836, 2.84, 7.579], [6.588, 8.017, 8.536], [9.326, 6.268, 12.256], [6.633, 6.939, 7.331], [2.714, 8.214, 9.279], [5.746, 5.693, 6.843], [7.367, 4.156, 12.618], [9.728, 3.36, 6.024], [9.575, 9.782, 10.393], [4.297, 2.291, 12.337], [7.892, 8.933, 8.381], [3.144, 0.548, 10.864], [4.562, 0.267, 6.453], [6.863, 2.815, 7.519], [6.613, 6.952, 11.577], [6.954, 4.016, 14.158], [7.14, 2.848, 11.682], [6.539, 7.332, 10.007], [1.737, 2.535, 6.12], [1.404, 1.349, 7.196], [3.181, 6.99, 6.699], [0.616, 6.48, 9.882], [0.522, 5.616, 8.528], [4.098, 9.515, 7.32], [9.944, 0.019, 11.806], [3.986, 9.871, 13.006], [2.936, 9.624, 8.472], [5.341, 8.984, 8.209], [10.031, 4.957, 6.15], [0.796, 0.92, 11.927], [1.696, 6.51, 6.298], [1.801, 1.516, 10.799], [3.502, 7.747, 10.625], [3.093, 7.122, 12.966], [3.284, 7.019, 8.334], [5.412, 4.876, 8.205], [4.334, 0.65, 12.013], [0.729, 1.578, 9.598], [8.897, 4.726, 12.473], [1.871, 3.975, 6.888], [2.43, 3.015, 10.777], [6.883, 3.196, 5.924], [3.104, 6.39, 11.497], [3.988, 3.378, 11.113], [3.531, 8.483, 6.197], [6.335, 1.67, 15.931], [0.426, 2.668, 5.164], [4.276, 8.282, 13.305], [5.512, 3.273, 8.319], [0.095, 1.511, 8.151], [9.742, 6.456, 10.695], [0.608, 3.153, 13.875], [1.668, 5.894, 10.969], [10.133, 6.862, 13.507], [6.562, 4.777, 5.794], [5.907, 0.446, 11.672], [8.627, 0.885, 12.172], [8.568, 10.184, 9.183], [9.449, 0.382, 8.054], [4.343, 6.039, 6.119], [8.344, 2.953, 5.316], [7.279, 1.268, 11.357], [5.06, 3.033, 9.893], [4.61, 7.921, 14.819], [0.892, 5.282, 6.99], [4.426, 1.811, 6.077], [4.299, 2.592, 7.5], [5.72, 2.302, 5.229], [8.071, 1.6, 24.229], [1.032, 3.574, 20.134], [2.818, 0.457, 24.648], [10.884, 8.922, 17.374], [4.571, 1.607, 24.228], [6.508, 9.257, 20.937], [8.188, 10.254, 19.838], [2.816, 5.71, 24.656], [1.068, 2.86, 22.65], [9.818, 8.15, 24.598], [0.855, 1.678, 16.32], [9.908, 9.299, 15.562], [4.573, 5.114, 20.564], [6.323, 0.456, 24.652], [6.564, 0.231, 18.582], [2.323, 3.653, 18.285], [1.478, 1.655, 19.664], [8.104, 3.515, 20.139], [4.36, 1.617, 17.999], [1.066, 5.386, 22.842], [4.566, 6.86, 24.226], [1.069, 10.199, 20.061], [9.819, 9.518, 23.12], [1.15, 6.96, 20.74], [7.85, 7.13, 20.654], [6.343, 4.158, 20.988], [9.792, 5.32, 18.041], [8.148, 5.025, 16.553], [9.816, 5.708, 24.659], [1.068, 1.603, 24.229], [6.32, 9.521, 23.123], [0.852, 5.529, 19.327], [6.318, 5.712, 24.656], [2.792, 9.507, 20.95], [8.784, 2.657, 15.524], [2.762, 4.224, 21.005], [8.071, 0.135, 22.831], [6.318, 2.899, 24.603], [9.819, 2.895, 24.612], [2.818, 9.524, 23.12], [2.815, 8.151, 24.592], [1.068, 8.111, 22.639], [8.069, 6.857, 24.228], [1.068, 0.138, 22.834], [9.818, 4.267, 23.137], [8.078, 2.858, 22.65], [6.315, 8.153, 24.598], [7.187, 3.119, 17.974], [4.569, 8.112, 22.64], [8.203, 1.603, 20.173], [2.319, 1.64, 17.72], [3.266, 6.762, 20.614], [9.783, 10.202, 18.539], [3.857, 8.014, 16.711], [9.88, 3.445, 18.661], [8.073, 8.107, 22.642], [4.567, 5.385, 22.843], [4.412, 10.004, 16.352], [4.572, 0.138, 22.836], [6.318, 4.273, 23.134], [2.82, 2.898, 24.604], [10.197, 9.323, 12.846], [9.82, 3.997, 21.091], [4.671, 4.593, 18.664], [1.067, 6.859, 24.226], [6.011, 6.966, 17.036], [4.569, 8.39, 20.477], [9.817, 0.452, 24.65], [9.824, 9.739, 21.023], [8.07, 5.384, 22.842], [2.816, 4.271, 23.132], [4.57, 2.86, 22.646], [7.729, 9.587, 13.881], [3.963, 4.989, 11.48], [5.45, 4.273, 16.229], [1.944, 8.125, 16.37], [5.839, 6.714, 20.591], [9.53, 7.319, 17.36], [7.55, 7.821, 17.033], [1.874, 10.251, 18.069], [7.173, 3.561, 16.263], [8.224, 5.532, 19.319], [10.851, 4.681, 16.223], [7.069, 9.431, 16.583], [5.524, 7.775, 12.4], [7.766, 8.222, 18.909], [10.549, 3.059, 15.483], [6.044, 6.102, 14.721], [3.25, 5.874, 16.484], [9.063, 8.573, 14.162], [8.038, 7.327, 15.24], [6.498, 5.363, 11.879], [1.474, 6.399, 14.807], [3.182, 2.913, 16.093], [5.596, 0.589, 17.15], [4.336, 8.475, 18.557], [0.966, 8.254, 19.294], [3.731, 4.29, 17.122], [9.734, 6.822, 21.095]]}, "run_times": ["melt and quench of 2 cells with the learned potential PET-MAD, 64 runs (171 atoms): 2,325 to 6,696 s each on 4 vCPUs (AMD EPYC, Intel Xeon).", "r²SCAN relaxation, 127 runs (171 atoms): 141 to 1,203 s each on 16 vCPUs (AMD EPYC, Intel Xeon).", "HSE06 single point, 4 runs (171 atoms): 728 to 1,085 s each on 16 vCPUs (AMD EPYC, Intel Xeon)."]}